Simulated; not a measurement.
{"formula": "Ba2InNbO6", "space_group": "Fm-3m", "property": "point defect", "of": {"defect": "interstitial H"}, "method": {"name": "r²SCAN supercell at one k-point, searched from several starting structures in PBEsol, relaxed in VASP, given its energies by single points in our DFT code, corrected for its size, and set against HSE06's band edges", "program": "VASP 6.6.1 for the supercells' structures, with our DFT code for their energies, our DFT code for the band edges and the permittivity, and pydefect 0.10.1 for the correction", "known_error": "Hydrogen's levels were 0.07 eV from measured ones on average in eight semiconductors, though in wide gaps it came out deep where a shallow state is also seen; formation energies were 0.5 eV off for Schottky and Frenkel pairs, nearly all in halides, and a like calculation of neutral oxygen vacancies was 0.8 eV off. All those tests but the oxygen vacancies' had VASP's energies for the supercells, and not our DFT code's. The cells weren't relaxed again in our DFT code, which would usually change the energies only slightly."}, "notes": ["Charges from +1 to −1 were calculated, in a supercell of 60 atoms whose images lie 10.2 Å apart. There, at one mean-value k-point, away from Γ, VASP relaxed nine defect structures with PBEsol, and then, with r²SCAN, the best at each charge that the defect held. A relaxation stops, often at its first step in the second functional, once it is predicted to gain under 4 meV more in the first or 8 meV in the second, and that gain is counted. One that runs out of steps may have up to 50 meV left. The size correction (after Kumagai and Oba) uses a static permittivity of 29.", "Only its likeliest places were calculated, so a lower one may have been missed. Only the nearest neighbours are listed, so longer bonds may be left out. In such a compound of Nb, HSE06's gap may be too wide as well as too narrow, and the levels' depths err with it. The edges' error also passes into the formation energies of charged states, and of those with a shallow or localised carrier.", "The remaining notes are on the crystal's structure and ground state.", "In a wide-gap oxide of Ti, V, Nb, Ta, Mo or W, the gap in r²SCAN is typically 0 to 15% below the measured edge of absorption, by our tests."], "values": {"host_band_gap_eV": 5.12, "stable_charges": [1, -1], "transition_levels": [{"charges": "+1/-1", "above_valence_band_eV": 4.05, "below_conduction_band_eV": 1.07}], "formation_energy_with_fermi_level_at_valence_band_top_eV": {"+1": -1.58, "-1": 6.53}, "formation_energy_with_fermi_level_in_mid_gap_eV": 0.98, "growth_for_these_energies": {"favours_the_defect": "most", "chemical_potentials_from_elements_at_0_K_eV": {"H": -0.71}, "in_equilibrium_with": ["H₂ gas at 1000 K and 1 bar"]}}, "structure": {"cell": {"a": 8.307}, "sites": [["Ba", "8c", 0.25, 0.25, 0.25], ["In", "4a", 0, 0, 0], ["Nb", "4b", 0.5, 0.5, 0.5], ["O", "24e", 0.2603, 0, 0]], "relaxed_in": "r²SCAN", "starting_structure": "a calculated one from the Materials Project"}, "ground_state": {"method": "r²SCAN", "program": "our DFT code", "energy_above_hull_meV_per_atom": 0, "magnetic_order": "none"}, "notes_on_the_results": {"notes": ["Aligned by the mean electrostatic potential, HSE06's valence-band top lies 0.76 eV below r²SCAN's, and its conduction-band bottom 0.37 eV above r²SCAN's, whose gap is 4.00 eV with the supercell's settings. Unless it is said below, a deep level stays put while those edges move, so its depth changes by that edge's shift.", "The formation energies and levels are from single points in our DFT code with r²SCAN, at the same k-point, on the structures that VASP relaxed: the perfect cell's and the defect's at charges of +1, 0 and −1, and also as the trapped electron distorts it. The elements' energies are our DFT code's too, as the chemical potentials are. The structures, the spins, the orbitals that decide which states count and the relaxation that follows a capture are VASP's. So are r²SCAN's own gap and band edges above.", "The level (+1/−1) takes more than one electron at once (negative U), and there the charge 0 lies 0.22 eV higher with its electron self-trapped (and its self-interaction taken out).", "At a charge of +1, it has 1 O at 0.96 Å. At a charge of −1, it has 1 Nb at 1.78 Å, 2 O at 2.09 Å and 2 Ba at 2.41 to 2.44 Å.", "The following capture's numbers are only for information, and aren't settled, since one of its two states is never stable. At a charge of 0 the defect can capture a hole from the valence-band top, which frees 4.27 eV. The atoms then move, by 2.1 amu^½ Å in mass-weighted distance, and give 0.88 eV to phonons, so the emission peaks at 3.40 eV. Of that relaxation, 0.35 eV is the correction for the cell's size, mostly for the ions' polarisation beyond it. The motion and its forces are only those within the cell. By the forces that set off that motion, the phonons' mean energy is 80 meV, and so the Huang–Rhys factor is 11. That makes the band 0.62 eV wide at half its height in the cold, and 0.65 eV at 300 K. The two states' parabolas cross 3.3 eV up, which is the classical barrier to capture without light. Any error in HSE06's gap passes into these energies. This capture is at the level (+1/0), 4.27 eV above the valence-band top and 0.85 eV below the conduction-band bottom. That isn't among the levels above, since the state at a charge of 0 misses being stable by 0.22 eV where it comes nearest. In that state the electron traps itself. 77% of its orbital is on one Nb, with 13% in all on two O nearby. The Nb's 6 bonds to O, of 1.89 to 2.24 Å, change by between −0.04 and +0.11 Å.", "With the Fermi level at the valence-band top, the formation energy is 2.70 eV at a charge of 0. By these runs that charge is never stable.", "H₂ is taken as no richer than at 1000 K and 1 bar, and all else is at 0 K. Steam and hydrogen's other gaseous compounds are counted only as solids at 0 K, so in a crystal that hydrogen reduces easily the true formation energy is higher. With the Fermi level less than 1.58 eV above the valence-band top its energy is below zero, so it would form until it had pushed the Fermi level back."]}, "run_times": {"this_property": ["Our DFT code, r²SCAN single point, 6 runs: from 7 s (10 atoms, 4×4×4 k-mesh) to 40 s (61 atoms, 1 k-point, spin-polarised) on 4 vCPUs, summing to 1.9 min.", "Our DFT code, HSE06 single point (10 atoms, 4×4×4 k-mesh): 28 s on 16 vCPUs (AMD EPYC).", "Our DFT code, r²SCAN single point with band energies, 2 runs (10 atoms, 5×5×5 k-mesh): 13 s (bands at 4 k-points) and 13 s (bands at 16 k-points) on 4 vCPUs.", "Our DFT code, r²SCAN DFPT Γ-point phonons, permittivity and Born charges with their ground state (10 atoms, 4×4×4 k-mesh, further k-points of its own for the field's response): 39 s on 4 vCPUs (AMD EPYC).", "pydefect, finite-size charge corrections, 15 runs: 2 to 4 s each on 4 vCPUs (AMD EPYC), summing to 35 s.", "Its runs, timed or not, include those on the perfect crystal, and any on an element, but not those behind its hull of competing phases."]}}